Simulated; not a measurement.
{"formula": "AlO(OH)", "space_group": "Cmc2_1", "property": "effective masses", "method": {"name": "r²SCAN+rVV10 without spin–orbit coupling or phonons, as the bare bands' conductivity masses, averaged over each edge's carriers at 300 K", "program": "The DFT code and BoltzTraP2 26.3.1", "known_error": "In our tests against HSE06 with spin–orbit coupling, r²SCAN's mean masses were 8% off for the electrons of 12 semiconductors and 13% off for the holes of nine, which were mostly too light."}, "notes": ["The layers lie in the ac plane.", "A carrier's mass is the harmonic mean over directions.", "The distance to the next band is the least at one k-point, among the states within 0.1 eV of the edge.", "Values are capped at 50 mₑ. A heavier mass is only rough, and the interpolation's noise can make it far too light.", "Coordinates of k are in the reciprocal axes of the conventional cell.", "The remaining notes are on the crystal's structure and ground state.", "A real form can lie above another if it is made at high pressure or temperature. DFT can also misrank two forms, as r²SCAN puts rutile above anatase, and hcp Co above bcc.", "The gap in r²SCAN+rVV10 is typically 20 to 30% too narrow, by our tests."], "structure": {"cell": {"a": 2.86, "b": 11.986, "c": 3.696}, "sites": [["Al", "4a", 0, 0.1811, 0], ["O", "4a", 0, 0.2089, 0.5005], ["O", "4a", 0, 0.4214, 0.496], ["H", "4a", 0, 0.479, 0.6886]], "relaxed_in": "r²SCAN+rVV10", "starting_structure": "a measured one from the Crystallography Open Database"}, "values": {"electron_mass_mₑ": 0.46, "electron_masses_by_direction_mₑ": {"along a": 0.44, "along b": 0.45, "along c": 0.49}, "electron_mass_within_layers_mₑ": 0.46, "electron_density_of_states_mass_mₑ": 0.45, "effective_density_of_conduction_states_at_300_K_per_cm3": 7.6e+18, "conduction_bottom_at": "Γ", "distance_to_the_next_conduction_band_eV": 3.51, "hole_mass_mₑ": 1.2, "hole_masses_by_direction_mₑ": {"along a": 0.58, "along c": 1.4, "along b": "over 50"}, "hole_mass_within_layers_mₑ": 0.83, "hole_density_of_states_mass_mₑ": 3.2, "effective_density_of_valence_states_at_300_K_per_cm3": 1.5e+20, "valence_top_at": "zone-boundary point k = (0, 1, 0)", "distance_to_the_next_valence_band_eV": 0.62}, "ground_state": {"method": "r²SCAN+rVV10", "program": "dft", "energy_above_hull_meV_per_atom": 14, "magnetic_order": "none"}, "notes_on_the_results": {"notes": ["The valence band comes within 0.02 eV of its top at Γ too.", "Holes, whose edge lies at the zone-boundary point k = (0, 1, 0): 0.58 mₑ along a, 1.45 along c and 1000 along b, with a harmonic mean of 1.25. Within the layers the mass runs from 0.58 mₑ along a to 1.45 along c, with a harmonic mean of 0.83. Their band comes within 0.02 eV of that edge at Γ, where the gap counts as direct. Their density-of-states mass, with all bands and valleys, is 3.23 mₑ. At the edge's own wavevector, the next band lies 1.18 eV lower. Among the states within 0.1 eV of the edge, that vertical distance falls to about 0.62 eV.", "The remaining notes are on the crystal's structure and ground state.", "The crystal lies 14 meV per atom above another structure of this formula, a measured one (COD 9005758) in space group Pnma."]}, "run_times": {"this_property": ["r²SCAN+rVV10 single point with band energies, 3 runs (8 atoms, 162 k-points): from 7 s (bands at 160 k-points) to 9 s (bands at 168 k-points) on 4 vCPUs (AMD EPYC), summing to 23 s.", "r²SCAN+rVV10 single point with band energies, 2 runs (8 atoms, 162 k-points, bands at 320 k-points): 6 to 11 s each on 16 vCPUs.", "BoltzTraP2, band interpolation and Boltzmann transport (8 atoms, 2 bands, 552 irreducible k-points): 10 s on 4 vCPUs (AMD EPYC).", "Together these used 6.7 vCPU-minutes."]}}